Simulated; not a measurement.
{"property": "adsorption energy", "adsorbate": "HF", "adsorbate_name": "hydrogen fluoride", "adsorbate_formula": "HF", "surface": "α-quartz SiO₂(10-10) with 7.6 vicinal silanols per nm²", "series": ["Adsorption of the hydrides of C, N, O and F on α-quartz SiO₂(10-10) with 7.6 vicinal silanols per nm², changing the element", "Adsorption of the hydrogen halides on α-quartz SiO₂(10-10) with 7.6 vicinal silanols per nm², changing the halogen", "Adsorption of HF on hydroxylated SiO₂, changing its form and face"], "definition": "The energy of the slab with one adsorbate, less those of the relaxed clean slab and the free adsorbate, so that a negative one means binding. It has no zero-point, thermal or spin–orbit term.", "method": "Plane-wave PAW DFT, with a dipole correction and Gaussian smearing of 0.01 eV, extrapolated to none. r²SCAN+rVV10 relaxed the slabs at a cutoff of 570 eV with the Γ point. rev-vdW-DF2, RPBE-D3, HSE06-D3 and ωB97M-V are self-consistent single points on those structures, at 510 eV (570 for ωB97M-V). D3 is the dftd3 library's, with zero damping for RPBE and Becke–Johnson damping for HSE06. The free adsorbate is in a box, at Γ. The DFT code's cutoffs are the middle of a smooth edge, and its single points have its search for lower electronic states. The slab's runs have no spin, and that with the adsorbate was tested for a magnetic state.", "slab": "The slab was cut from the bulk crystal, with six planes of Si. Its lowest layers are held at the bulk's places, and their cut bonds are capped with OH. Its top was annealed with the learned potential PET-MAD-S 1.6, and r²SCAN+rVV10 then chose among several forms. Its cell has 30 Si, 70 O and 20 H, and one adsorbate on one side, which is 0.76 per nm².", "search": "The learned potential PET-MAD with D3 proposed poses from 80 starts and 24 further moves. DFT took a few steps in 10 trials, and went on to relax 2. The search was for the whole molecule, and didn't look for its reactions, whose products may lie much lower. Starts were put in contact, so a barrier may lie between the gas and a structure here.", "known_errors": "Against 14 measured energies of small molecules on hydroxylated silica, r²SCAN+rVV10 failed our check. It missed them by 0.51 eV on average (95% of their mean), mostly binding too strongly, and changes between like cases by 0.30 eV (326%). The other methods' errors in the energies were 83% in rev-vdW-DF2, 78% in RPBE-D3, 101% in HSE06-D3 and 93% in ωB97M-V. All but one of those cases set a powder against the best site of a small patch of glass, which has deep hollows and strained Si. They leave out additions across a Si–O bond, by a rule made after the first results. On quartz, the one crystal, r²SCAN+rVV10's error was 5%. None of those adsorbates had F. In 76 adsorptions of molecules on silicon and, less often, its oxide and nitride, mostly weak ones, the mean differences from our values corrected to CCSD(T) were 8% (0.05 eV) for r²SCAN+rVV10, 10% for rev-vdW-DF2, 12% for ωB97M-V, 15% for RPBE-D3 and 17% for HSE06-D3. In 70 random cases, two searches that were at least as thorough as this one differed by over 0.05 eV in five (by up to 1.2 eV, or about 50%), and in a sixth only one of them found a minimum with the molecule whole. So a lower structure is missed in a few per cent or more. In 25 cases, 1.3 to 2 times the area moved the energy by 0.02 eV on average (1%), and 0.19 at most. In 27 cases on nine crystalline faces, a slab half as thick again moved it by 0.01 eV on average (1%) and 0.08 at most, but on rutile TiO₂(110) the thickness moved it by up to 0.3 eV (12%).", "adsorption_energy_eV": {"r²SCAN+rVV10": -0.66, "rev-vdW-DF2": -0.62, "RPBE-D3": -0.48, "HSE06-D3": -0.62, "ωB97M-V": -0.55}, "agreement": "The 5 functionals agree on the sign. They span 0.18 eV, or 27% of r²SCAN+rVV10's value.", "log10_of_the_desorption_rate_per_s": {"about": "Only an estimate, which takes the binding energy for the barrier. Its prefactor of 1e15 per second is assumed, and could be off by two or three powers of ten. Each 0.1 eV of error in the energy is about another, and r²SCAN+rVV10 mostly binds too strongly, so the true rate is probably higher, and may lie outside the range. A reaction may come first.", "150 °C": {"r²SCAN+rVV10": 7, "range_over_the_functionals": [7, 9]}, "300 °C": {"r²SCAN+rVV10": 9, "range_over_the_functionals": [9, 11]}}, "in_r²SCAN+rVV10": {"geometry": {"about": "A bond here is a distance within 0.4 Å of the sum of two covalent radii, or 0.3 Å with H.", "binding": "No atom of it is within bonding distance of the surface. It donates 1 hydrogen bond and accepts 1 hydrogen bond.", "hydrogen_bonds_ang": [{"adsorbate F–H···O": 1.51}, {"surface O–H···F": 1.6}], "height_of_its_lowest_F_over_the_outermost_O_ang": 1.62, "its_most_changed_bonds_free_and_adsorbed_ang": {"F–H": [[0.921, 0.974]]}, "largest_move_in_the_slab_but_for_H_ang": {"O": 0.35}, "shortest_distance_to_its_periodic_images_ang": 10.36}, "parts_of_the_energy_eV": {"straining_the_slab": 0.19, "straining_the_adsorbate": 0.08, "joining_the_two_in_those_shapes": -0.93}, "rVV10's_term_within_the_whole_eV": -0.07, "bader_charges_e": {"net_on_the_adsorbate's_atoms": -0.03, "at_its_closest_bonds_before_and_after": {"adsorbate H": [0.72, 0.74], "surface O (which had bonds to 1 H and 1 Si)": [-1.49, -1.48], "surface H (which had bonds to 1 O)": [0.64, 0.68], "adsorbate F": [-0.72, -0.77]}}, "dipole_of_the_free_adsorbate_debye": 1.79, "shift_of_the_vacuum_level_on_adsorption_eV": 0.18, "vibrations": {"about": "Harmonic and unscaled. The slab is fixed. Modes against the surface are rough, and those under 100 cm⁻¹ aren't listed.", "free_per_cm": [4092], "adsorbed_per_cm": [3003, 1022, 913, 258, 195], "change_of_zero_point_energy_on_adsorption_eV": 0.08}, "other_relaxed_structures": [{"binding": "No atom of it is within bonding distance of the surface. It donates 1 hydrogen bond and accepts 1 hydrogen bond.", "energy_from_the_same_zero_eV": -0.43}], "structure": {"about": "In Å, from the slab's nearest atom, with z along the outward normal.", "cell_ang": [[11.121, 0.0, 0.0], [0.937, 11.766, 0.0], [0.0, 0.0, 26.0]], "adsorbate": ["F 1.90 0.53 1.50", "H 1.12 0.27 0.98"], "nearest_atoms_of_the_slab": ["O 0.00 0.00 0.00", "H 3.06 0.34 0.42", "H -0.41 0.90 -0.11", "O 3.69 0.07 -0.28", "Si 0.15 -0.91 -1.35", "O 1.18 -2.09 -1.00", "O -0.84 2.46 -0.33", "H 4.32 -1.43 0.02", "O 0.73 0.01 -2.54", "Si 4.12 1.06 -1.49", "O 1.39 3.15 -1.55", "H -1.76 2.62 -0.05", "O 3.89 2.59 -1.07"]}}, "orbital_levels_from_the_vacuum_eV": {"about": "A thin slab's edges differ from a thick crystal's, and may be those of either face. An empty level within 1.2 eV of the vacuum is left out.", "r²SCAN+rVV10": {"clean_slab_over_the_whole_zone": {"highest_filled": -8.49, "lowest_empty": -2.05}, "free_adsorbate": {"highest_filled": -10.07}, "with_the_adsorbate_on_the_mesh": {"highest_filled": -8.65, "lowest_empty": -2.22, "shares_of_those_on_the_adsorbate": [0.0, 0.0]}}, "HSE06": {"clean_slab_over_the_whole_zone": {"highest_filled": -9.4, "lowest_empty": -1.85}, "free_adsorbate": {"highest_filled": -11.42}, "with_the_adsorbate_on_the_mesh": {"highest_filled": -9.56, "lowest_empty": -2.03, "shares_of_those_on_the_adsorbate": [0.0, 0.0]}}}, "runs_below": "They are those on the slab with its adsorbate, and any that ran out of memory. The references' had like inputs, and are left out with their warnings. The first steps were stopped after six on purpose, which the DFT code can call a failure.", "run_times": ["search for poses with the learned potential PET-MAD-S 1.6.0 and D3 (122 atoms): 793 s on 16 vCPUs (AMD EPYC).", "r²SCAN+rVV10 first steps from several poses in the DFT code, 3 runs (122 atoms): 86 to 232 s each on 8 vCPUs (AMD EPYC).", "r²SCAN+rVV10 relaxation (122 atoms): 68 s on 8 vCPUs (AMD EPYC).", "r²SCAN+rVV10 forces at displaced structures, for vibrations, in the DFT code (122 atoms): 275 s on 8 vCPUs (AMD EPYC).", "r²SCAN+rVV10 single point, 2 runs (122 atoms): 65 to 152 s each on 8 vCPUs (AMD EPYC).", "rev-vdW-DF2 and RPBE single points (122 atoms): 37 s on 8 vCPUs (AMD EPYC).", "HSE06 single point (122 atoms): 10 s on one H200.", "ωB97M-V single point (122 atoms): 17 s on one H200."]}